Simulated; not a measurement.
{"formula": "La2PdSn8", "space_group": "P4/mmm", "property": "plasma frequency and Fermi velocity", "method": {"name": "r²SCAN", "program": "The DFT code and BoltzTraP2 26.3.1", "known_error": "In our tests on 28 metals, its plasma frequencies missed the measured ones by 13% in the median and were mostly too high, most of all in the magnets Fe and FeSn, at 1.7 and 2.6 times the measured."}, "notes": ["BoltzTraP2 interpolated the bands from 8526 irreducible k-points. The sums over the Fermi surface are at 300 K, without spin–orbit coupling. The plasma frequency is Drude's, unscreened. All electrons are taken to have one mean free path λ, which isn't calculated. Correlations that make electrons heavier are left out.", "The remaining notes are on the crystal's structure and ground state.", "r²SCAN puts grey tin, the reference for Sn, about 0.1 eV per atom too far below white tin, the metal (against the real difference in Mehl et al., arXiv:2010.07168). So a metal's formation energy can be about 0.1 eV too high for each Sn atom, as our fit to measured intermetallics also finds, with a wide scatter. That changes its energy above the hull only where elemental Sn is a competing phase."], "structure": {"cell": {"a": 4.804, "c": 12.599}, "sites": [["La", "2g", 0, 0, 0.3144], ["Pd", "1a", 0, 0, 0], ["Sn", "2e", 0, 0.5, 0.5], ["Sn", "2h", 0.5, 0.5, 0.306], ["Sn", "4i", 0, 0.5, 0.1215]], "relaxed_in": "r²SCAN", "starting_structure": "a calculated one from the Alexandria database"}, "values": {"plasma_frequency_eV": 4.63, "rms_fermi_velocity_1e5_m_per_s": 6.23, "resistivity_times_mean_free_path_1e-16_ohm_m2": 15.9, "lowest_plasma_frequency_eV": 3.96, "highest_plasma_frequency_eV": 4.93, "resistivity_times_mean_free_path_along_best_axis_1e-16_ohm_m2": 14.9, "resistivity_times_mean_free_path_along_worst_axis_1e-16_ohm_m2": 18.6}, "ground_state": {"method": "r²SCAN", "program": "dft", "energy_above_hull_meV_per_atom": 98, "magnetic_order": "none"}, "notes_on_the_results": {"notes": ["The plasma frequency is 4.93 eV in the ab plane and 3.96 along c, with a root mean square of 4.63. On their own k-mesh, these sums have 0.56 states per eV and atom at the Fermi level.", "The resistivity times λ is 14.9 × 10⁻¹⁶ Ω m² in the ab plane and 18.6 along c, with a harmonic mean of 15.9."]}, "run_times": {"this_property": ["r²SCAN single point with band energies (11 atoms, 144 k-points, bands at 40 k-points): 19 s on 4 vCPUs (AMD EPYC).", "r²SCAN single point with band energies, 17 runs (11 atoms, 144 k-points): from 8 s (bands at 84 k-points) to 92 s (bands at 1,706 k-points) on 16 vCPUs (AMD EPYC), summing to 14 min.", "BoltzTraP2, band interpolation and Boltzmann transport, 6 runs (11 atoms): from 3 s (7 bands, 40 irreducible k-points) to 1.8 min (7 bands, 3,150 irreducible k-points) on 4 vCPUs (AMD EPYC), summing to 2.4 min.", "BoltzTraP2, band interpolation and Boltzmann transport (11 atoms, 7 bands, 8,526 irreducible k-points): 6.1 min on 32 vCPUs (AMD EPYC).", "Together these used 7.1 vCPU-hours."]}}